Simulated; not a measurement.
{"formula": "Cu3Cr4(PO4)6", "space_group": "P-1", "property": "electric field gradients and quadrupole couplings", "method": {"name": "r²SCAN+U (U = 3 eV on Cu and 1 eV on Cr)", "program": "dft", "known_error": "In our tests on 74 crystals, none a known magnet or with a U, 83 quadrupole couplings lay typically 10% from the measured ones, but small ones can be far off, and in four salts with nearly degenerate d orbitals Fe's Mössbauer splittings were mostly 1.6 to 3 times too large."}, "notes": ["The gradients are for atoms at rest. Vzz is the tensor's principal value of largest size. A coupling is the size of eQVzz/h, for the isotope's tabulated quadrupole moment Q (Stone, IAEA, INDC(NDS)-0833, 2021). A site's number counts its element's sites in the structure's order.", "The remaining notes are on the crystal's structure and ground state.", "In our tests on ten oxides and oxychlorides of divalent Cu, the gap in r²SCAN with a U missed measured ones by 0.4 eV on average, and was from 1.0 too narrow to 0.4 too wide.", "r²SCAN+U can choose the wrong magnetic order, or give one to a crystal that really has none."], "caution": "Some of these results are doubtful; see the notes after them.", "values": {"sites": {"Cu1": {"Vzz_1e21_V_per_m2": 22.9, "asymmetry": 0.3, "Vzz_axis": "towards a neighbouring O", "isotope": "63Cu", "quadrupole_coupling_size_MHz": 122, "highest_NQR_line_MHz": 61.9}, "Cu2": {"Vzz_1e21_V_per_m2": 20.2, "asymmetry": 0.94, "Vzz_axis": "towards a neighbouring O", "isotope": "63Cu", "quadrupole_coupling_size_MHz": 108, "highest_NQR_line_MHz": 61.3}, "Cr1": {"Vzz_1e21_V_per_m2": -4.37, "asymmetry": 0.41, "isotope": "53Cr", "quadrupole_coupling_size_MHz": 15.8, "highest_NQR_line_MHz": 8.13}, "Cr2": {"Vzz_1e21_V_per_m2": 2.52, "asymmetry": 0.95, "isotope": "53Cr", "quadrupole_coupling_size_MHz": 9.15, "highest_NQR_line_MHz": 5.21}, "P1": {"Vzz_1e21_V_per_m2": -2.48, "asymmetry": 0.56}, "P2": {"Vzz_1e21_V_per_m2": -2.43, "asymmetry": 0.29}, "P3": {"Vzz_1e21_V_per_m2": 1.08, "asymmetry": 0.98}, "O1": {"Vzz_1e21_V_per_m2": 9.61, "asymmetry": 0.94, "isotope": "17O", "quadrupole_coupling_size_MHz": 5.95, "highest_NQR_line_MHz": 1.59}, "O2": {"Vzz_1e21_V_per_m2": 9.94, "asymmetry": 0.91, "isotope": "17O", "quadrupole_coupling_size_MHz": 6.15, "highest_NQR_line_MHz": 1.65}, "O3": {"Vzz_1e21_V_per_m2": 9.56, "asymmetry": 0.75, "isotope": "17O", "quadrupole_coupling_size_MHz": 5.92, "highest_NQR_line_MHz": 1.63}, "O4": {"Vzz_1e21_V_per_m2": 11.1, "asymmetry": 0.15, "isotope": "17O", "quadrupole_coupling_size_MHz": 6.89, "highest_NQR_line_MHz": 2.06}, "O5": {"Vzz_1e21_V_per_m2": 10.6, "asymmetry": 0.16, "isotope": "17O", "quadrupole_coupling_size_MHz": 6.53, "highest_NQR_line_MHz": 1.95}, "O6": {"Vzz_1e21_V_per_m2": 9.54, "asymmetry": 0.85, "isotope": "17O", "quadrupole_coupling_size_MHz": 5.91, "highest_NQR_line_MHz": 1.6}, "O7": {"Vzz_1e21_V_per_m2": 10.8, "asymmetry": 0.07, "isotope": "17O", "quadrupole_coupling_size_MHz": 6.69, "highest_NQR_line_MHz": 2.0}, "O8": {"Vzz_1e21_V_per_m2": -9.6, "asymmetry": 0.84, "isotope": "17O", "quadrupole_coupling_size_MHz": 5.94, "highest_NQR_line_MHz": 1.61}, "O9": {"Vzz_1e21_V_per_m2": 10.4, "asymmetry": 0.77, "isotope": "17O", "quadrupole_coupling_size_MHz": 6.41, "highest_NQR_line_MHz": 1.76}, "O10": {"Vzz_1e21_V_per_m2": 9.47, "asymmetry": 0.84, "isotope": "17O", "quadrupole_coupling_size_MHz": 5.86, "highest_NQR_line_MHz": 1.59}, "O11": {"Vzz_1e21_V_per_m2": 11.3, "asymmetry": 0.12, "isotope": "17O", "quadrupole_coupling_size_MHz": 7.0, "highest_NQR_line_MHz": 2.09}, "O12": {"Vzz_1e21_V_per_m2": 9.9, "asymmetry": 0.99, "isotope": "17O", "quadrupole_coupling_size_MHz": 6.13, "highest_NQR_line_MHz": 1.63}}}, "structure": {"cell": {"a": 6.232, "b": 7.829, "c": 9.293, "alpha": 106.51, "beta": 107.29, "gamma": 100.75}, "sites": [["Cu", "1a", 0, 0, 0], ["Cu", "2i", 0.2847, 0.8156, 0.2973], ["Cr", "2i", 0.0479, 0.7106, 0.5207], ["Cr", "2i", 0.3813, 0.4582, 0.1089], ["P", "2i", 0.0967, 0.6039, 0.8366], ["P", "2i", 0.2244, 0.1452, 0.7642], ["P", "2i", 0.3988, 0.2373, 0.3691], ["O", "2i", 0.0096, 0.1877, 0.6571], ["O", "2i", 0.0771, 0.5532, 0.6577], ["O", "2i", 0.117, 0.5256, 0.1568], ["O", "2i", 0.1233, 0.8044, 0.919], ["O", "2i", 0.2047, 0.9428, 0.6986], ["O", "2i", 0.2238, 0.2019, 0.9384], ["O", "2i", 0.2494, 0.291, 0.4662], ["O", "2i", 0.2852, 0.0353, 0.244], ["O", "2i", 0.3163, 0.5485, 0.9216], ["O", "2i", 0.3608, 0.7414, 0.5021], ["O", "2i", 0.4425, 0.364, 0.2776], ["O", "2i", 0.4557, 0.2623, 0.7632]], "relaxed_in": "r²SCAN+U (U = 3 eV on Cu and 1 eV on Cr)", "starting_structure": "a calculated one from the Open Quantum Materials Database"}, "ground_state": {"method": "r²SCAN+U", "program": "dft", "energy_above_hull_meV_per_atom": 2, "magnetic_order": "antiferromagnetic"}, "notes_on_the_results": {"notes": ["By Löwdin's projections, Cu1's d orbitals hold 9.17 electrons, and dxy + dx²−y² − (dxz + dyz)/2 − dz² is +0.78, with z along the axis of Vzz; Cu2's d orbitals hold 9.22 electrons, and dxy + dx²−y² − (dxz + dyz)/2 − dz² is +0.55, with z along the axis of Vzz. These counts move charge from anions to cations, so they compare only between sites with like neighbours, and to about 0.03 electron. A positive imbalance makes Vzz more positive, but uneven p orbitals, which aren't counted, often outweigh it.", "The gradients are those of the magnetic state, whose order, uneven filling of the orbitals or slight distortion can give a site a gradient or an asymmetry that the structure's symmetry forbids. Where it makes a site's atoms differ, the largest is given. Vzz runs from −1.07 to +1.08 at P3. An NQR line leaves out the hyperfine field of that order, which would split it.", "Where the asymmetry is near 1, Vzz's sign and axis say little.", "The remaining notes are on the crystal's structure and ground state.", "The electrons with a U may settle in several states, and this is the lowest that a search found in this cell."]}, "run_times": {"this_property": ["r²SCAN+U single point with electric field gradients (74 atoms, 48 k-points, spin-polarised): 6.1 min on 16 vCPUs (AMD EPYC).", "r²SCAN+U single point (74 atoms, 48 k-points, spin-polarised): 7.9 min on 16 vCPUs (AMD EPYC).", "Together these used 3.7 vCPU-hours."]}}